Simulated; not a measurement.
{"formula": "CuAuSe3", "space_group": "Pnma", "property": "plasma frequency and Fermi velocity", "method": {"name": "r²SCAN", "program": "The DFT code and BoltzTraP2 26.3.1", "known_error": "In our tests on 28 metals, its plasma frequencies missed the measured ones by 13% in the median and were mostly too high, most of all in the magnets Fe and FeSn, at 1.7 and 2.6 times the measured."}, "notes": ["BoltzTraP2 interpolated the bands from 1432 irreducible k-points. The sums over the Fermi surface are at 300 K, without spin–orbit coupling. The plasma frequency is Drude's, unscreened. All electrons are taken to have one mean free path λ, which isn't calculated. Correlations that make electrons heavier are left out."], "values": {"plasma_frequency_eV": 1.13, "rms_fermi_velocity_1e5_m_per_s": 1.82, "resistivity_times_mean_free_path_1e-16_ohm_m2": 79.2, "lowest_plasma_frequency_eV": 0.6, "highest_plasma_frequency_eV": 1.37, "resistivity_times_mean_free_path_along_best_axis_1e-16_ohm_m2": 54.7, "resistivity_times_mean_free_path_along_worst_axis_1e-16_ohm_m2": 195}, "structure": {"cell": {"a": 6.56, "b": 8.647, "c": 8.121}, "sites": [["Cu", "4c", -0.0001, 0.25, 0.3901], ["Au", "4a", 0, 0, 0], ["Se", "4c", 0.3606, 0.25, 0.3792], ["Se", "8d", 0.1743, 0.6092, 0.3943]], "relaxed_in": "r²SCAN", "starting_structure": "a calculated one from the Alexandria database"}, "ground_state": {"method": "r²SCAN", "program": "dft", "energy_above_hull_meV_per_atom": 56, "magnetic_order": "none"}, "notes_on_the_results": {"notes": ["The plasma frequency is 1.37 eV along b, 1.26 along a and 0.60 along c, with a root mean square of 1.13. On their own k-mesh, these sums have 0.34 states per eV and atom at the Fermi level.", "The resistivity times λ is 54.7 × 10⁻¹⁶ Ω m² along b, 69.1 along a and 195 along c, with a harmonic mean of 79.2."]}, "run_times": {"this_property": ["r²SCAN single point with band energies, 10 runs (20 atoms, 120 k-points): from 22 s (bands at 39 k-points) to 2.4 min (bands at 320 k-points) on 16 vCPUs, summing to 12 min.", "BoltzTraP2, band interpolation and Boltzmann transport, 5 runs (20 atoms, 8 bands): from 2 s (39 irreducible k-points) to 10 s (1,432 irreducible k-points) on 4 vCPUs (Intel Xeon), summing to 19 s.", "Together these used 3.3 vCPU-hours."]}}